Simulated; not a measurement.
{"film": "amorphous Ga₂O₃", "defect": "one H in an oxygen vacancy", "method": "Plane-wave PAW DFT in VASP 6.6.1, with the potentials In_d, Ga_d_GW, Zn, O and H, at 450 eV, in a periodic amorphous cell of about 72 metal atoms, made self-consistent at the one k-point (¼, ¼, ¼). Each run begins with a rough one in PBEsol, which in a charged cell gives a BRMIX warning, as it starts from neutral atoms. Every run is a single point at a structure that r²SCAN relaxed in our DFT code, in a cell that a learned potential had quenched. A defect's structure is a minimum from a search about one site. It needn't be the lowest there, nor its charge the stable one. The cell has one defect for about 100 O, and a uniform background cancels any charge. Its O are matched to the perfect film's by the least movement, which also names any vacant site, and a distance from the defect is from the nearest of that site and its H. r²SCAN and LAK are meta-GGAs, and HSE06 is a screened hybrid. A hyperfine coupling, as ESR or ENDOR sees it, is between the cell's one unpaired electron and a nucleus, with the atoms at rest, scalar relativity and no spin–orbit coupling. It has an isotropic (Fermi contact) part and a dipolar one, and its principal values include both. The core's polarisation is included for O, and left out for the metals. The nuclear g-factors are 5.586 for ¹H, −0.758 for ¹⁷O, 1.231 for ¹¹⁵In, 1.344 for ⁶⁹Ga and 0.350 for ⁶⁷Zn, from PySCF's table. An atom's spin is that within its own sphere, so the atoms' spins add up to less than one, and H's small sphere holds only about 37% of a neutral H atom's. The spread is the share of the atoms over which the spin lies, by the participation ratio of their spins' sizes. The pattern's standard deviation is that in field of all the ESR lines together, resolved splittings included, from the couplings of all the cell's In, Ga and H, taken as those isotopes, over all directions, at a g of 2 and in a much greater field. It isn't one line's width, and where one nucleus gives most of it, ESR may see separate lines. In, Ga and Zn count as bonded to O within 2.65, 2.35 and 2.5 Å, and to H within 2.45, 2.2 and 2.25, and H to O within 1.3.", "film's_making": "The film is modelled by 8 cubic, periodic and stoichiometric cells of 180 atoms, with no surface and no hydrogen of their own. A learned potential cooled each from a melt, at 10 K/ps from 1,900 to 700 K, at no pressure. r²SCAN relaxed the cells to zero pressure, though a cube keeps a shear stress of about 1 GPa, and aged them: it put a vacancy (neutral, and +2) or a proton at each O, or a hydride beside each metal atom, relaxed, undid that and relaxed again, and kept any form that was over 0.04 eV lower with no O–O or metal–metal bond. A wider search can still find lower ones. A sputtered or ALD film isn't made so, and its structure may differ.", "known_errors": "Such a form is almost never the stable one, and many sites have none. Of about 2,100, 99% lay over the mean of the two neighbouring charges in HSE06, and a neutral H atom by 1.7 to 3.2 eV. In eight small radicals in r²SCAN, each element's largest principal values were on average within 3% of those of PySCF with all electrons. In another, whose spin lies in a p orbital of O, r²SCAN's isotropic part there was 50% too large, and HSE06's 4%. At a Zn with spin in its d shell, the core's term that is left out can exceed the isotropic coupling. In six defects' cells in r²SCAN, four k-points moved the largest isotropic coupling by at most 3%, though in three the gap closed, so a larger cell, which wasn't tried, might not hold the electron so. LAK's and HSE06's values are at r²SCAN's structure, and would differ at their own. No second code has repeated a film.", "lab_check": "Against the largest principal values at ten nuclei, of interstitial Zn in ZnSe, H in CaF₂, muonium in MgO and the radicals ZnH, GaO and InO, HSE06's median miss was 5%, with eight within 30%, which passes our bars of 15% and three quarters. r²SCAN's was 5%, and LAK's 6%. But the only Ga and In among them, in GaO and InO, were 46 and 68% too small in HSE06, 30 and 44% in r²SCAN, and 10 and 12% in LAK. We found no measured coupling of a vacancy, or in a film.", "series": "Hyperfine couplings: single H atoms in oxygen vacancies in amorphous Ga₂O₃", "cell": {"name": "cell 6, site 126", "atoms_with_no_defect": "Ga72 O108", "side_Å": 12.91, "film's_density_g/cm³": 5.26}, "charge": "0", "hydrogen_is": "H on metal", "metals_about_the_vacant_site_in_the_perfect_film": "Ga3", "atoms_within_4_Å_of_the_defect_or_described_below,_by_their_numbers_in_this_cell,_xyz_in_Å": "the vacant site: -0.54 -0.15 -0.36; H 179: 0.00 0.00 0.00; Ga 45: 0.63 1.20 -1.02; Ga 49: 0.83 -0.64 1.35; O 118: 0.16 -0.29 -2.34; Ga 52: -1.00 -1.65 -2.01; O 122: 0.03 2.56 0.28; O 136: 0.25 0.74 2.48; O 168: -2.72 -1.33 -1.43; O 78: -2.56 -0.62 1.56; O 133: 0.11 -2.33 1.64; O 123: 2.53 0.97 -0.91; O 124: -0.01 -2.98 -1.22; Ga 60: -3.50 -0.44 0.05; Ga 28: -0.52 2.40 2.05; O 148: -3.43 1.28 -0.68; O 163: 0.31 2.23 -2.48; O 138: 2.70 -1.89 -1.35; Ga 30: -0.54 -3.72 0.53; Ga 22: 0.24 0.38 -4.07; O 76: -2.36 2.31 2.05; Ga 41: 3.33 -0.29 -2.04; Ga 1: 3.70 1.18 0.58; O 103: -2.44 -3.54 0.44", "electrons": "one more than O²⁻, OH⁻, H⁻ and H₂ need", "spin's_spread": {"r²SCAN": 0.019, "LAK": 0.02, "HSE06": 0.018}, "atom_with_the_most_spin_in_its_sphere": {"r²SCAN": "Ga 49", "LAK": "Ga 49", "HSE06": "Ga 49"}, "nuclei,_which_are_any_H_and_the_atoms_with_the_most_spin_or_contact_density": [{"nucleus": "¹H of atom 179", "neighbours_(and_how_many_O_each_metal_has)": "Ga at 1.70 Å (4 O), Ga at 1.71 Å (2 O); nearest O at 2.37 and 2.58 Å", "spin_in_s,_p_and_d": {"r²SCAN": "0.025 0.001 0.000", "LAK": "0.023 0.001 0.000", "HSE06": "0.024 0.001 0.000"}, "isotropic_coupling_MHz": {"r²SCAN": 101, "LAK": 92, "HSE06": 93}, "principal_values_MHz": {"r²SCAN": [96, 98, 110], "LAK": [87, 89, 102], "HSE06": [88, 90, 102]}}, {"nucleus": "⁶⁹Ga of atom 49", "neighbours": "O at 1.85 and 1.88 Å; H at 1.71 Å; nearest metal Ga at 3.01 Å", "from_the_defect_Å": 1.71, "in_the_perfect_film": "O at 1.79, 1.82, 1.85 and 1.89 Å; nearest metal Ga at 3.03 Å", "moved_from_there_Å": 1.45, "spin_in_s,_p_and_d": {"r²SCAN": "0.213 0.128 0.001", "LAK": "0.220 0.126 -0.001", "HSE06": "0.220 0.127 0.004"}, "isotropic_coupling_MHz": {"r²SCAN": 4263, "LAK": 4495, "HSE06": 4361}, "principal_values_MHz": {"r²SCAN": [4184, 4187, 4419], "LAK": [4413, 4413, 4660], "HSE06": [4279, 4283, 4519]}}, {"nucleus": "¹⁷O of atom 133", "neighbours_(and_how_many_O_each_metal_has)": "Ga at 1.85 Å (2 O), Ga at 1.90 Å (5 O), Ga at 1.95 Å (6 O)", "from_the_defect_Å": 2.85, "in_the_perfect_film": "Ga at 1.82 Å (4 O), Ga at 1.93 Å (5 O), Ga at 1.95 Å (6 O)", "moved_from_there_Å": 0.11, "spin_in_s,_p_and_d": {"r²SCAN": "0.010 0.069 0.000", "LAK": "0.010 0.075 0.000", "HSE06": "0.011 0.066 0.000"}, "isotropic_coupling_MHz": {"r²SCAN": -93, "LAK": -95, "HSE06": -92}, "principal_values_MHz": {"r²SCAN": [-79, -79, -122], "LAK": [-81, -81, -123], "HSE06": [-78, -79, -120]}}, {"nucleus": "¹⁷O of atom 136", "neighbours_(and_how_many_O_each_metal_has)": "Ga at 1.85 Å (4 O), Ga at 1.88 Å (4 O), Ga at 1.88 Å (2 O)", "from_the_defect_Å": 2.6, "in_the_perfect_film": "Ga at 1.85 Å (4 O), Ga at 1.87 Å (4 O), Ga at 1.93 Å (4 O)", "moved_from_there_Å": 0.14, "spin_in_s,_p_and_d": {"r²SCAN": "0.009 0.046 0.000", "LAK": "0.009 0.050 0.000", "HSE06": "0.009 0.044 0.000"}, "isotropic_coupling_MHz": {"r²SCAN": -81, "LAK": -82, "HSE06": -81}, "principal_values_MHz": {"r²SCAN": [-71, -72, -101], "LAK": [-72, -73, -102], "HSE06": [-71, -71, -100]}}, {"nucleus": "⁶⁹Ga of atom 45", "neighbours": "O at 1.81, 1.92, 1.97 and 2.05 Å; H at 1.70 Å; nearest metal Ga at 3.01 Å", "from_the_defect_Å": 1.7, "in_the_perfect_film": "O at 1.82, 1.86, 1.92, 2.02 and 2.15 Å; nearest metal Ga at 3.06 Å", "moved_from_there_Å": 0.09, "spin_in_s,_p_and_d": {"r²SCAN": "0.010 0.010 0.003", "LAK": "0.009 0.010 0.003", "HSE06": "0.010 0.011 0.003"}, "isotropic_coupling_MHz": {"r²SCAN": 198, "LAK": 179, "HSE06": 194}, "principal_values_MHz": {"r²SCAN": [189, 190, 214], "LAK": [170, 171, 195], "HSE06": [186, 186, 210]}}, {"nucleus": "⁶⁹Ga of atom 28", "neighbours": "O at 1.85, 1.87, 1.88 and 1.88 Å; nearest metal Ga at 2.81 Å", "from_the_defect_Å": 3.2, "in_the_perfect_film": "O at 1.87, 1.87, 1.87 and 1.93 Å; nearest metal Ga at 2.75 Å", "moved_from_there_Å": 0.13, "spin_in_s,_p_and_d": {"r²SCAN": "0.001 0.004 0.001", "LAK": "0.001 0.004 0.001", "HSE06": "0.001 0.004 0.001"}, "isotropic_coupling_MHz": {"r²SCAN": 28.1, "LAK": 23.1, "HSE06": 23.5}, "principal_values_MHz": {"r²SCAN": [24.8, 25.4, 34.1], "LAK": [19.7, 20.3, 29.1], "HSE06": [20.3, 20.8, 29.3]}}, {"nucleus": "⁶⁹Ga of atom 30", "neighbours": "O at 1.86, 1.90, 1.92, 1.97 and 1.99 Å; nearest metal Ga at 2.95 Å", "from_the_defect_Å": 3.68, "in_the_perfect_film": "O at 1.87, 1.93, 1.93, 1.95 and 1.98 Å; nearest metal Ga at 2.96 Å", "moved_from_there_Å": 0.06, "spin_in_s,_p_and_d": {"r²SCAN": "0.002 0.002 0.001", "LAK": "0.002 0.002 0.001", "HSE06": "0.002 0.002 0.001"}, "isotropic_coupling_MHz": {"r²SCAN": 39.0, "LAK": 32.7, "HSE06": 34.9}, "principal_values_MHz": {"r²SCAN": [36.6, 37.2, 43.2], "LAK": [30.2, 30.9, 37.0], "HSE06": [32.5, 33.1, 39.0]}}], "ESR_pattern's_standard_deviation_mT": {"whole": {"r²SCAN": 170.5, "LAK": 179.8, "HSE06": 174.4}, "without_the_nucleus_that_adds_most": {"r²SCAN": 8.5, "LAK": 7.6, "HSE06": 8.2}}, "run_times": ["r²SCAN single point with spin, and hyperfine couplings, in VASP (180 atoms): 1,622 s on 16 vCPUs (AMD EPYC).", "LAK single point with spin, and hyperfine couplings, in VASP (180 atoms): 1,509 s on 16 vCPUs (Intel Xeon).", "HSE06 single point with spin, and hyperfine couplings, in VASP (180 atoms): 3,309 s on 32 vCPUs (Intel Xeon)."]}